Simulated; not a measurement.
{"formula": "Li2AgAsI6", "space_group": "R3", "property": "Bader charges", "method": {"name": "r²SCAN+rVV10, with Bader's analysis of the density", "program": "our DFT code", "known_error": "In our tests on over 100 crystals, our DFT code's and VASP's mean charges of an element differed by 0.01 e in the median, and by about 0.3 e at most, in perchlorates, where our DFT code's match a calculation with all the electrons."}, "notes": ["A Bader charge is not an oxidation state: in a salt it's usually smaller, and in an alloy it also counts how the atoms share the space.", "Our own script averages the atoms' charges, and gives any maximum of the density on a bond between two like atoms of a non-metal or metalloid to those atoms.", "The values leave out spin–orbit coupling.", "The remaining notes are on the crystal's structure and ground state.", "r²SCAN+rVV10 puts Cu's and Ag's filled d levels too high, so such a compound's gap is typically 1 to 2 eV too narrow, and can close."], "values": {"mean_charges_e": {"Li": 0.91, "Ag": 0.4, "As": 0.65, "I": -0.48}, "mean_basin_volumes_Å3": {"Li": 4.1, "Ag": 20.7, "As": 18.6, "I": 44.2}}, "structure": {"cell": {"a": 7.321, "c": 20.223}, "sites": [["Li", "3a", 0, 0, 0], ["Li", "3a", 0, 0, 0.4903], ["Ag", "3a", 0, 0, 0.1821], ["As", "3a", 0, 0, 0.6731], ["I", "9b", 0.0081, 0.6903, 0.5875], ["I", "9b", 0.0158, 0.335, 0.7524]], "relaxed_in": "r²SCAN+rVV10", "starting_structure": "a calculated one from the Alexandria database"}, "ground_state": {"method": "r²SCAN+rVV10", "program": "our DFT code", "energy_above_hull_meV_per_atom": 30, "magnetic_order": "none"}, "run_times": {"this_property": ["Our DFT code, r²SCAN+rVV10 single point with Bader charges (10 atoms, 5×5×5 k-mesh): 61 s on 4 vCPUs (Intel Xeon)."]}}